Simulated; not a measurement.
{"formula": "La3CrTi3O12", "space_group": "P1", "property": "altermagnetism and spin splitting", "method": {"name": "r²SCAN+U (U = 1 eV on Cr and 1.4 eV on Ti)", "program": "dft", "known_error": "Its classing of a given order agreed with a second analysis for all 137 antiferromagnets in our tests, so it is as sure as the calculated order and structure."}, "notes": ["The remaining notes are on the crystal's structure and ground state.", "In our tests on oxides, the gap in r²SCAN with a U missed measured ones by 0.5 eV on average, and was about as often too wide as too narrow.", "r²SCAN+U can choose the wrong magnetic order, or give one to a crystal that really has none."], "values": {"is_altermagnet": false, "largest_spin_moment_within_a_sphere_μB": 2.35}, "structure": {"cell": {"a": 5.502, "b": 5.474, "c": 7.769, "alpha": 90, "beta": 89.83, "gamma": 89.94}, "sites": [["La", "1a", 0, 0, 0], ["La", "1a", 0.0052, 0.9976, 0.5116], ["La", "1a", 0.4977, 0.4998, 0.9899], ["Cr", "1a", 0.9957, 0.4991, 0.7484], ["Ti", "1a", 0.4949, 0.9996, 0.7419], ["Ti", "1a", 0.4971, 0.9995, 0.2584], ["Ti", "1a", 0.9939, 0.4992, 0.2667], ["O", "1a", 0.0569, 0.4964, 0.0001], ["O", "1a", 0.2234, 0.2322, 0.2702], ["O", "1a", 0.2366, 0.2357, 0.7311], ["O", "1a", 0.2265, 0.7627, 0.2674], ["O", "1a", 0.2374, 0.7619, 0.7335], ["O", "1a", 0.4422, 1.0016, 0.0007], ["O", "1a", 0.5563, 0.9977, 0.4979], ["O", "1a", 0.739, 0.2475, 0.2095], ["O", "1a", 0.7485, 0.2419, 0.7867], ["O", "1a", 0.7409, 0.7526, 0.2082], ["O", "1a", 0.7489, 0.7568, 0.7884], ["O", "1a", 0.9465, 0.5023, 0.4976]], "relaxed_in": "r²SCAN+U (U = 1 eV on Cr and 1.4 eV on Ti)", "starting_structure": "a calculated one from the Materials Project"}, "ground_state": {"method": "r²SCAN+U", "program": "dft", "energy_above_hull_meV_per_atom": 38, "magnetic_order": "antiferromagnetic"}, "notes_on_the_results": {"notes": ["In the calculated order, spins are opposed in all of the Cr–Cr pairs at 5.47 Å and in all at 5.50 Å. The real crystal's pattern can be another.", "It isn't an altermagnet, since a translation takes one spin's atoms to the other's, which makes the two spins' bands the same at every k-point. None of the orders that were searched is one.", "The remaining notes are on the crystal's structure and ground state.", "The crystal's structure is within 0.1 Å of space group Pm."]}}